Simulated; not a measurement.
{"defect": "Fe in place of Ga", "place": "0.6 Å into the amorphous InGa₃Zn₂O₈ from interface 2, amorphous InGa₃Zn₂O₈ over amorphous HfO₂", "stack": "amorphous HfO₂ on amorphous InGa₃Zn₂O₈", "series": ["an impurity on one Ga site of amorphous InGa₃Zn₂O₈ (at atom Ga31) in a stack of amorphous HfO₂ on amorphous InGa₃Zn₂O₈, by its element"], "model": "The clean cell has 260 atoms and is 11.0 × 11.0 Å in the plane. It repeats 14 Å of amorphous InGa₃Zn₂O₈ and 12 Å of amorphous HfO₂, with no vacuum. The periodic stack has 14 Å of amorphous InGa₃Zn₂O₈ and 12 Å of amorphous HfO₂, with two abrupt interfaces and no hydrogen. Both glasses were melted and quenched together, with walls to keep their cations from mixing, on the learned potential NEP89, and then annealed on the learned potential PET-MAD, while a restraint kept the layers from polarising along the normal. This one was chosen from 8 that r²SCAN relaxed, by their energies, gaps, built-in fields and odd coordinations. It was quenched as InGaZnO₄, and Ga then replaced half of the In, evenly in depth and on the sites with fewer neighbours. r²SCAN aged it by keeping whichever of 601 local disturbances lowered it, and relaxed its atoms and its period at a fixed area. The glass rearranged on that replacement, with atoms moving by up to 2.3 Å, so a site may have other neighbours than in the InGaZnO₄ stack. It is one model of many possible local structures.", "method": "Plane-wave PAW DFT in our DFT code, with waves that fade out about a cutoff of 510 eV and end at 561, the one k-point (¼, ¼, ¼) and 0.01 eV of Gaussian smearing. The meta-GGA r²SCAN and the screened hybrid HSE06 each relaxed all the atoms, at a fixed lattice. The learned potential PET-MAD, which knows no charge, relaxed 52 starts near this site and proposed 21 forms. Rough neutral single points, and then the relaxed states' orbitals, suggested which charges could be stable with the Fermi level between about -0.2 and 4.4 eV on HSE06's scale below. No charge past ±4 was tried, nor past ±2 in a cell that differs from the clean one only by an O atom or an added H. r²SCAN relaxed the likeliest forms, and some that were built by rule, with the charge +4, +3, +2, +1, 0, −1, −2 or −3. In each charge that it held, it also relaxed any new form among the lowest two that another learned potential found from those forms and 32 or more distortions. That search had two rounds, whose starts and forms are counted together, repeats included. The second had more and other distortions, and handed up to twice as many forms to r²SCAN. HSE06 relaxed the lowest of them and further starts, with the charge +2, +1, 0, −1 or −2. Each charge's lowest state was then solved again, in every functional, with a free spin and a search for lower electronic states. A charge counts only if it stays at the defect. Its periodic images are removed by this study's own solution of Komsa and Pasquarello's model, with a Gaussian charge and a fitted dipole between layers of calculated permittivity, lined up at the far atoms. As a check, HSE06 relaxed each state again in a cell of twice the area, without that search. A layer's band edges are calculated apart, in the same functional on a k-mesh, and lined up by the potential at its inner atoms. They are the bulk material's, and lack a thin layer's confinement, though a monolayer's are those of the lone sheet. A crystal's have r²SCAN's shift from spin–orbit coupling, which nothing else has, and a glass's lie in the tails of its bands. No energy has vibrations or temperature.", "known_errors": "Against 10 measured levels of dangling bonds at Si and SiC under SiO₂, HSE06 was 0.58 eV off on average (28% of the gap). That failed our check, as it did no better between like cases than predicting no change. On Si its +1/0 levels were on average 0.31 eV too low (28%), and its 0/−1 levels 0.13 eV too high (12%). On SiC those of a C adatom over a second-layer C, which may not be the measured centre, were 2.01 eV too high (62%). Against 46 measured levels of main-group defects in bulk crystals, placed in the middle of such stacks' channels, HSE06 gave a value for 43, and was 0.13 eV off on average (7% of the gap). That missed our marks, but beat predicting no change between like cases. Against 24 measured levels of transition metals placed likewise, HSE06 was 0.18 eV off on average (13% of the gap). That passed our check. Against 9 measured levels in insulators, which are less surely assigned, HSE06 gave a value for 7, and was 0.54 eV off on average (8% of the insulator's calculated gap), mostly too low. That missed our marks, but beat predicting no change between like cases. Against 36 measured valence offsets at insulators, HSE06 was 0.73 eV off on average (36% of their size), mostly too low. That missed our marks, but beat predicting no change between like cases. HSE06's isotropic hyperfine couplings were a median of 22% from 9 measured ones. That missed our marks, but beat predicting no change between like cases. A 4×4 k-mesh moved r²SCAN's formation energies of seven defects by up to 0.03 eV (about 1%) in a stack on Si that is 12 Å wide, and a Si vacancy's by 0.18 eV (about 5%) in one of 11 Å. The search for forms had one round unless the method says two, and it can miss a lower one, above all in a glass. After one round, a harder search put some charge over 0.1 eV lower in r²SCAN in 18 of 70 random defects, by 0.55 eV on average (19% of those formation energies) and up to 1.3. After two, a third round did so in 8 of 50 others, by 0.47 eV on average (23% of those formation energies) and up to 1.0. A state with fewer than two unpaired electrons had our DFT code's light search for lower electronic states, and its standard one lowered none of 180 such states. In 139 defects, VASP's r²SCAN levels on the same structures differed by 0.02 eV on average (0.8% of the first layer's HSE06 gap).", "notes": ["A level within about 1 eV of an edge of amorphous InGa₃Zn₂O₈ may be that of a carrier which the glass traps by itself, beside the defect.", "In HSE06 the valence band of amorphous HfO₂ reaches into the gap of amorphous InGa₃Zn₂O₈, to 0.08 eV, so a level or a Fermi level under that lies in that band."], "conventions": "Edges, levels and orbitals count from each functional's own valence edge of amorphous InGa₃Zn₂O₈, where that layer comes nearest to the defect. A formation energy has the Fermi level there, and exchanges atoms with bcc Fe and α-Ga. A solid element has its r²SCAN structure, a dense k-mesh, and no spin unless it's Cr, Mn, Fe, Co or Ni. A hybrid's energy for a metal is a doubtful zero, as the program often warned there of an unstable state, and its search lowered Co and Ni by 0.1 to 0.3 eV an atom. Atoms keep their numbers in the clean stack. The near atoms' places count from the defect's centre, with z across the layers. Each is at its periodic image nearest that, so a bond may cross the cell's edge. An IAO charge is an atom's charge in our DFT code's intrinsic atomic orbitals. A distortion includes any shift of whole layers against each other, which so small a cell can exaggerate.", "the_site_in_the_clean_stack_in_HSE06": {"atoms": [{"atom": "Ga31", "bonds_angstrom": ["O 1.819", "O 1.852", "O 1.877", "O 1.899"], "bond_angles_degrees": [87.9, 105.3, 109.9, 112.6, 117.7, 122.5], "iao_charge": 1.08}]}, "band_edges_eV": {"HSE06": {"amorphous InGa₃Zn₂O₈": {"valence": 0.0, "conduction": 2.86}, "amorphous HfO₂": {"valence": 0.08, "conduction": 5.64}}, "HISS": {"amorphous InGa₃Zn₂O₈": {"valence": 0.0, "conduction": 3.81}, "amorphous HfO₂": {"valence": 0.15, "conduction": 6.51}}, "TASK": {"amorphous InGa₃Zn₂O₈": {"valence": 0.0, "conduction": 2.71}, "amorphous HfO₂": {"valence": -0.07, "conduction": 5.24}}, "r²SCAN": {"amorphous InGa₃Zn₂O₈": {"valence": 0.0, "conduction": 1.71}, "amorphous HfO₂": {"valence": -0.06, "conduction": 4.38}}}, "lowest held charges as the Fermi level rises through the gap of amorphous InGa₃Zn₂O₈": {"HSE06": ["+1", "0", "−1"], "HISS": ["+1", "0", "−1"], "TASK": ["0", "−1"], "r²SCAN": ["+1", "0"]}, "charge_transition_levels": [{"charges": "+1/0", "eV": {"HSE06": 0.58, "HISS": 0.71, "TASK": -0.16, "r²SCAN": 0.31}, "against amorphous InGa₃Zn₂O₈": {"in the gap": ["HSE06", "HISS", "r²SCAN"], "under the valence edge": ["TASK"]}, "in_HSE06": {"both_charges_can_be_the_lowest": true, "mass_weighted_distortion_angstrom_root_u": 8.6, "note": "The two charges differ in their bonds, so the distortion and any relaxation energy include that rebonding, which may have a barrier.", "from the edges of amorphous InGa₃Zn₂O₈, eV": {"over_valence": 0.58, "under_conduction": 2.28}, "from the edges of amorphous HfO₂, eV": {"over_valence": 0.5, "under_conduction": 5.05}, "at the fixed atoms of charge +1": {"vertical_level_eV": 2.53, "relaxation_energy_eV": 1.94}, "eV in a cell of twice the area": 0.59}}, {"charges": "0/−1", "eV": {"HSE06": 2.64, "HISS": 2.84, "TASK": 2.68, "r²SCAN": 2.11}, "against amorphous InGa₃Zn₂O₈": {"in the gap": ["HSE06", "HISS", "TASK"], "over the conduction edge": ["r²SCAN"]}, "in_HSE06": {"both_charges_can_be_the_lowest": true, "note": "The two charges differ in their bonds, so the distortion and any relaxation energy include that rebonding, which may have a barrier.", "from the edges of amorphous InGa₃Zn₂O₈, eV": {"over_valence": 2.64, "under_conduction": 0.22}, "from the edges of amorphous HfO₂, eV": {"over_valence": 2.56, "under_conduction": 3.0}, "at the fixed atoms of charge −1": {"vertical_level_eV": 1.36, "relaxation_energy_eV": 1.28}, "eV in a cell of twice the area": 2.57}}], "U = E(q+1) + E(q−1) − 2E(q), in eV, by q": {"0": {"HSE06": 2.05, "HISS": 2.13, "TASK": 2.84, "r²SCAN": 1.8}}, "charge_states": [{"charge": "+1", "formation_energy_eV": {"HSE06": 0.15, "HISS": -0.11, "r²SCAN": 0.99}, "in_HSE06": {"net_spin_moment_mu_B": 4, "atoms": [{"atom": "Fe261", "bonds_angstrom": {"O207": 1.684, "O62": 1.851, "O75": 1.872, "O233": 1.915, "O203": 2.022}, "iao_charge": 1.74}, {"atom": "Ga40", "bonds_angstrom": {"O68": 1.802, "O134": 1.851, "O77": 1.872, "O122": 1.972}, "bond_angles_degrees": [88.9, 96.5, 105.2, 109.4, 125.7, 129.7], "iao_charge": 1.1, "iao_charge_in_the_clean_stack": 1.1}, {"atom": "O123", "bonds_angstrom": {"Ga16": 1.81, "Ga22": 1.852, "In38": 2.327}, "bond_angles_degrees": [98.3, 119.9, 141.4], "iao_charge": -0.8, "iao_charge_in_the_clean_stack": -0.78}, {"atom": "Hf151", "bonds_angstrom": {"O200": 1.936, "O100": 1.99, "O106": 2.063, "O111": 2.086, "O192": 2.13}, "iao_charge": 1.55, "iao_charge_in_the_clean_stack": 1.57}, {"atom": "O207", "bonds_angstrom": {"Fe261": 1.684, "Hf149": 2.252}, "bond_angles_degrees": [128.1], "iao_charge": -0.72, "iao_charge_in_the_clean_stack": -0.82}], "new_bonds_angstrom": {"O62–Fe261": 1.85, "O75–Fe261": 1.87, "O203–Fe261": 2.02, "O207–Fe261": 1.68, "O233–Fe261": 1.91}, "broken_bonds_angstrom": {"Ga40–O123": 2.64, "Hf151–O207": 3.25}, "largest_move_of_a_host_atom_angstrom": {"within 5 Å": 0.68, "beyond": 0.22}, "hirshfeld_spins": {"Fe261": 3.31}, "hyperfine_couplings_MHz": [{"atom": "O207", "isotope": "O-17", "isotropic": -10.7, "principal_values": [-28.0, -15.4, 11.5]}, {"atom": "Fe261", "isotope": "Fe-57", "isotropic": -17.6, "principal_values": [-25.9, -16.6, -10.2]}, {"atom": "O233", "isotope": "O-17", "isotropic": -16.7, "principal_values": [-24.9, -13.7, -11.5]}, {"atom": "O75", "isotope": "O-17", "isotropic": -10.7, "principal_values": [-15.3, -9.3, -7.6]}], "localised_orbitals": [{"eV": 2.32, "spin": "up", "filling": 0.0, "share_on_the_near_atoms": 0.93, "largest_shares": {"Fe261": 0.42, "O207": 0.19, "O203": 0.11, "O62": 0.09}}, {"eV": 3.0, "spin": "down", "filling": 0.0, "share_on_the_near_atoms": 0.95, "largest_shares": {"Fe261": 0.71}}, {"eV": 3.09, "spin": "down", "filling": 0.0, "share_on_the_near_atoms": 0.93, "largest_shares": {"Fe261": 0.71}}], "included_correction_for_periodic_images_eV": 0.07, "near_atoms_angstrom": {"Fe261": [0.13, -0.21, 0.45], "O207": [0.33, 0.64, -0.99], "O233": [-1.54, -1.13, 0.35], "O75": [-0.78, 1.09, 1.45], "O62": [1.81, -1.0, 0.4], "O203": [0.03, -1.26, 2.18], "O238": [2.69, 1.6, 0.17], "O111": [-1.46, -1.11, -2.57], "O61": [-1.18, 2.95, -0.21], "Hf149": [2.24, 1.45, -1.87], "Ga35": [2.82, 0.42, 1.6], "Ga6": [-0.28, 0.45, 3.23], "In32": [-3.02, 0.42, 1.27], "Ga10": [-1.29, -2.56, 1.65], "Ga27": [-0.37, 2.96, 1.52], "O234": [1.57, 0.85, 2.89], "O192": [-3.31, 0.0, -1.15], "In38": [1.77, -2.66, 1.92], "Hf151": [-2.32, 0.77, -2.87], "O100": [-1.35, 2.47, -3.23], "O134": [3.49, -1.28, 2.36], "O123": [1.43, -2.56, 4.22], "O200": [-2.66, 0.06, -4.64], "O106": [-4.27, 1.41, -3.11], "Ga16": [0.95, -1.41, 5.53], "Ga40": [3.8, -1.4, 4.18], "O122": [2.75, -0.7, 5.7], "Ga22": [1.58, -4.37, 4.59], "O77": [5.4, -0.43, 4.19], "O68": [4.03, -2.93, 5.11]}}, "change of HSE06's formation energy in a cell of twice the area, eV": 0.0, "higher_forms_without_the_electronic_search": {"r²SCAN": [{"eV_higher": 0.63, "net_spin_moment_mu_B": 2, "new_bonds_angstrom": {"O62–Fe261": 1.86, "O75–Fe261": 1.86, "O203–Fe261": 2.06, "O207–Fe261": 1.7, "O233–Fe261": 1.84}, "broken_bonds_angstrom": {"Ga40–O123": 2.69, "Hf151–O207": 3.25}}, {"eV_higher": 1.44, "net_spin_moment_mu_B": 0, "new_bonds_angstrom": {"O62–Fe261": 1.81, "O75–Fe261": 1.77, "O207–Fe261": 1.67, "O233–Fe261": 1.77}}, {"eV_higher": 1.47, "net_spin_moment_mu_B": 0, "new_bonds_angstrom": {"O62–Fe261": 1.83, "O75–Fe261": 1.79, "O203–Fe261": 2.3, "O207–Fe261": 1.68, "O233–Fe261": 1.81}, "broken_bonds_angstrom": {"Ga40–O123": 2.6, "Hf151–O207": 3.02}}, {"eV_higher": 2.26, "net_spin_moment_mu_B": 0, "new_bonds_angstrom": {"In32–O233": 2.16, "O61–Fe261": 1.78, "O75–Fe261": 1.75, "O207–Fe261": 1.63, "O233–Fe261": 1.79}, "broken_bonds_angstrom": {"Ga10–O233": 2.67, "Ga13–O107": 2.64, "Ga27–O61": 2.9, "In32–O75": 2.75, "In32–O192": 2.83, "Hf151–O207": 3.11}}]}}, {"charge": "0", "formation_energy_eV": {"HSE06": 0.74, "HISS": 0.6, "r²SCAN": 1.29}, "in_HSE06": {"net_spin_moment_mu_B": 5, "atoms": [{"atom": "Fe261", "bonds_angstrom": {"O207": 1.831, "O233": 1.896, "O75": 1.914, "O62": 1.938}, "bond_angles_degrees": [85.1, 107.0, 110.1, 111.9, 118.6, 122.6], "iao_charge": 1.78}], "new_bonds_angstrom": {"O62–Fe261": 1.94, "O75–Fe261": 1.91, "O207–Fe261": 1.83, "O233–Fe261": 1.9}, "largest_move_of_a_host_atom_angstrom": {"within 5 Å": 0.1, "beyond": 0.02}, "hirshfeld_spins": {"Fe261": 4.16}, "hyperfine_couplings_MHz": [{"atom": "Fe261", "isotope": "Fe-57", "isotropic": -19.8, "principal_values": [-20.1, -19.8, -19.6]}, {"atom": "O75", "isotope": "O-17", "isotropic": -12.1, "principal_values": [-17.9, -9.9, -8.4]}, {"atom": "O233", "isotope": "O-17", "isotropic": -12.2, "principal_values": [-17.2, -10.1, -9.3]}, {"atom": "O62", "isotope": "O-17", "isotropic": -10.7, "principal_values": [-14.7, -8.7, -8.6]}], "localised_orbitals": [{"eV": 3.73, "spin": "down", "filling": 0.0, "share_on_the_near_atoms": 0.87, "largest_shares": {"Fe261": 0.73}}, {"eV": 3.84, "spin": "down", "filling": 0.0, "share_on_the_near_atoms": 0.88, "largest_shares": {"Fe261": 0.74}}, {"eV": 4.26, "spin": "down", "filling": 0.0, "share_on_the_near_atoms": 0.87, "largest_shares": {"Fe261": 0.68}}], "included_correction_for_periodic_images_eV": 0.0, "near_atoms_angstrom": {"Fe261": [0.0, 0.0, 0.0], "O207": [0.13, 0.96, -1.55], "O233": [-1.41, -1.22, 0.33], "O75": [-0.77, 1.03, 1.41], "O62": [1.66, -0.95, 0.34], "O238": [2.47, 1.6, 0.11], "O203": [-0.08, -1.52, 2.55], "Ga35": [2.69, 0.39, 1.53], "O111": [-1.44, -1.15, -2.53], "Ga6": [-0.29, 0.28, 3.17], "O61": [-1.16, 2.98, -0.16], "Hf149": [2.14, 1.49, -1.97], "In32": [-3.02, 0.41, 1.27], "Ga27": [-0.4, 2.93, 1.59], "Ga10": [-1.3, -2.6, 1.7], "O234": [1.54, 0.79, 2.92], "O192": [-3.23, 0.04, -1.06]}}, "change of HSE06's formation energy in a cell of twice the area, eV": 0.0, "higher_forms_without_the_electronic_search": {"r²SCAN": [{"eV_higher": 0.81, "net_spin_moment_mu_B": 5, "new_bonds_angstrom": {"In32–O233": 2.16, "O61–Hf149": 2.04, "O61–Fe261": 1.87, "O75–Fe261": 1.96, "O106–Hf162": 2.71, "O111–Fe261": 2.13, "Hf150–O207": 2.2, "O207–Fe261": 1.99, "O233–Fe261": 2.08}, "broken_bonds_angstrom": {"Ga13–O107": 2.49, "Ga27–O61": 3.2, "In32–O192": 2.88, "In39–O61": 4.68, "Hf149–O207": 4.33}}, {"eV_higher": 0.96, "net_spin_moment_mu_B": 3, "new_bonds_angstrom": {"In32–O233": 2.2, "O62–Fe261": 1.87, "O75–Fe261": 1.97, "O203–Fe261": 2.05, "O207–Fe261": 1.75, "O233–Fe261": 2.05}, "broken_bonds_angstrom": {"Ga40–O123": 2.62, "Hf151–O207": 3.22}}, {"eV_higher": 1.02, "net_spin_moment_mu_B": 3, "new_bonds_angstrom": {"In32–O233": 2.3, "O62–Fe261": 2.28, "O75–Fe261": 1.93, "O111–Fe261": 2.17, "Hf150–O207": 2.64, "O207–Fe261": 1.77, "O233–Fe261": 1.86}}, {"eV_higher": 1.4, "net_spin_moment_mu_B": 1, "new_bonds_angstrom": {"In32–O233": 2.27, "O62–Fe261": 1.9, "O75–Fe261": 1.9, "O203–Fe261": 2.1, "O207–Fe261": 1.81, "O233–Fe261": 1.92}, "broken_bonds_angstrom": {"Ga40–O123": 2.62, "Hf151–O207": 3.08}}, {"eV_higher": 1.53, "net_spin_moment_mu_B": 1, "new_bonds_angstrom": {"O62–Fe261": 1.95, "O75–Fe261": 1.88, "O207–Fe261": 1.81, "O233–Fe261": 1.85}}, {"eV_higher": 1.84, "net_spin_moment_mu_B": 1, "new_bonds_angstrom": {"In39–O204": 2.36, "O61–Fe261": 1.92, "O75–Fe261": 1.82, "O207–Fe261": 1.75, "O233–Fe261": 1.95}, "broken_bonds_angstrom": {"In39–O61": 3.35}}]}}, {"charge": "−1", "formation_energy_eV": {"HSE06": 3.38, "HISS": 3.45, "r²SCAN": 3.4}, "in_HSE06": {"net_spin_moment_mu_B": 4, "atoms": [{"atom": "Fe261", "bonds_angstrom": {"O207": 1.962, "O75": 2.015, "O233": 2.038, "O62": 2.138}, "bond_angles_degrees": [78.1, 104.0, 110.5, 111.9, 115.7, 132.6], "iao_charge": 1.38}], "new_bonds_angstrom": {"In32–O233": 2.26, "O62–Fe261": 2.14, "O75–Fe261": 2.01, "Hf150–O207": 2.49, "O207–Fe261": 1.96, "O233–Fe261": 2.04}, "largest_move_of_a_host_atom_angstrom": {"within 5 Å": 0.35, "beyond": 0.12}, "hirshfeld_spins": {"Fe261": 3.65}, "hyperfine_couplings_MHz": [{"atom": "Fe261", "isotope": "Fe-57", "isotropic": -22.4, "principal_values": [-31.4, -24.0, -11.7]}, {"atom": "O75", "isotope": "O-17", "isotropic": -10.1, "principal_values": [-14.1, -8.2, -8.0]}, {"atom": "O233", "isotope": "O-17", "isotropic": -8.7, "principal_values": [-12.1, -7.2, -6.9]}, {"atom": "O62", "isotope": "O-17", "isotropic": -8.1, "principal_values": [-10.9, -7.4, -6.1]}], "localised_orbitals": [{"eV": 0.39, "spin": "up", "filling": 1.0, "share_on_the_near_atoms": 0.78, "largest_shares": {"Fe261": 0.3, "O207": 0.15, "O75": 0.14, "O233": 0.11}}, {"eV": 1.79, "spin": "down", "filling": 1.0, "share_on_the_near_atoms": 0.98, "largest_shares": {"Fe261": 0.86}}, {"eV": 5.89, "spin": "down", "filling": 0.0, "share_on_the_near_atoms": 0.37, "largest_shares": {"Fe261": 0.27, "Hf161": 0.05}}], "included_correction_for_periodic_images_eV": 0.04, "near_atoms_angstrom": {"Fe261": [-0.12, 0.11, -0.11], "O62": [1.69, -0.96, 0.3], "O75": [-0.84, 1.03, 1.53], "O233": [-1.59, -1.16, 0.47], "O207": [0.11, 1.25, -1.69], "O111": [-1.28, -1.13, -2.43], "O238": [2.5, 1.62, 0.07], "O203": [-0.03, -1.56, 2.55], "Ga35": [2.65, 0.35, 1.45], "Ga6": [-0.19, 0.23, 3.13], "O61": [-1.18, 2.95, -0.11], "Hf149": [2.15, 1.53, -1.99], "In32": [-3.0, 0.36, 1.36], "Ga27": [-0.41, 2.9, 1.64], "Ga10": [-1.3, -2.6, 1.69], "O234": [1.59, 0.78, 2.91], "O192": [-3.21, 0.02, -1.17]}}, "change of HSE06's formation energy in a cell of twice the area, eV": -0.06, "higher_forms_without_the_electronic_search": {"r²SCAN": [{"eV_higher": 0.49, "net_spin_moment_mu_B": 4, "new_bonds_angstrom": {"In32–O233": 2.19, "Ga35–O75": 1.99, "O62–Fe261": 2.2, "O75–Fe261": 2.07, "O111–Fe261": 2.39, "Hf150–O207": 2.39, "O207–Fe261": 1.92, "O233–Fe261": 1.99}, "broken_bonds_angstrom": {"In32–O75": 3.19, "Ga35–O103": 2.99, "Ga35–O134": 2.8}}, {"eV_higher": 1.08, "net_spin_moment_mu_B": 2, "new_bonds_angstrom": {"O62–Fe261": 2.13, "O75–Fe261": 1.95, "Hf150–O207": 2.49, "O207–Fe261": 1.95, "O233–Fe261": 1.97}}, {"eV_higher": 2.33, "net_spin_moment_mu_B": 0, "new_bonds_angstrom": {"In32–O233": 2.22, "O62–Fe261": 1.94, "O75–Fe261": 1.92, "O203–Fe261": 2.03, "O207–Fe261": 2.21, "O233–Fe261": 1.89}}, {"eV_higher": 2.43, "net_spin_moment_mu_B": 0, "new_bonds_angstrom": {"In32–O233": 2.25, "O62–Fe261": 2.11, "O75–Fe261": 1.98, "O111–Fe261": 2.23, "Hf150–O207": 2.4, "O207–Fe261": 2.01, "O233–Fe261": 1.94}, "broken_bonds_angstrom": {"O67–Hf145": 3.07}}, {"eV_higher": 2.61, "net_spin_moment_mu_B": 0, "new_bonds_angstrom": {"In32–O233": 2.22, "O61–Fe261": 1.97, "O75–Fe261": 1.87, "Hf150–O207": 2.29, "O207–Fe261": 1.81, "O233–Fe261": 2.04}, "broken_bonds_angstrom": {"Ga6–O93": 2.74, "Ga6–O240": 2.49, "In32–O192": 2.89}}, {"eV_higher": 2.9, "net_spin_moment_mu_B": 0, "new_bonds_angstrom": {"O62–Fe261": 2.02, "O111–Fe261": 2.02, "O207–Fe261": 1.94, "O233–Fe261": 1.88}}]}}], "charges_tried_and_not_held": {"HSE06": {"+2": "the charge or a change of bonds went elsewhere in the stack", "−2": "an electron lay in the stack's own empty states, wholly or in part"}, "r²SCAN": {"+4": "a hole lay in the stack's own filled states, wholly or in part", "+2": "a hole lay in the stack's own filled states, wholly or in part", "−2": "an electron lay in the stack's own empty states, wholly or in part", "−3": "an electron lay in the stack's own empty states, wholly or in part"}}, "agreement_of_the_functionals": {"formation_energies_of_one_sign": "2 of 3"}, "run_times": ["r²SCAN relaxation in our DFT code (260 atoms): 227 s on 16 vCPUs (AMD EPYC).", "search of the defect's forms with the learned potential PET-MAD, 2 runs (260 atoms): 300 to 309 s each on 16 vCPUs (AMD EPYC).", "r²SCAN single point with a search for lower states in our DFT code (260 atoms): 201 s on 32 vCPUs (AMD EPYC).", "r²SCAN rough single points on the proposed forms in our DFT code, 6 runs (260 atoms): 185 to 341 s each on 16 vCPUs (AMD EPYC 9755, Intel Xeon 6975P-C).", "r²SCAN relaxation in our DFT code, 71 runs (260 atoms): 16 to 95 s each on one H100.", "relaxations with a learned potential, and not DFT, 6 runs (260 atoms): 8 to 19 s each on one shared H100.", "r²SCAN single point with a search for lower states in our DFT code, 3 runs (260 atoms): 31 to 56 s each on one H100.", "HSE06 relaxation in our DFT code (260 atoms): 405 s on 32 vCPUs (AMD EPYC).", "HSE06 single point with a search for lower states in our DFT code (260 atoms): 1,134 s on 32 vCPUs (AMD EPYC).", "HSE06 relaxation in our DFT code, 8 runs (260 to 520 atoms): 38 to 323 s each on one H100.", "HSE06 single point with a search for lower states in our DFT code, 5 runs (260 atoms): 96 to 192 s each on one H100.", "HISS single point with a search for lower states in our DFT code, 3 runs (260 atoms): 137 to 253 s each on one H100.", "HISS single point with a search for lower states in our DFT code (260 atoms): 1,857 s on 32 vCPUs (Intel Xeon).", "TASK single point with a search for lower states in our DFT code, 3 runs (260 atoms): 30 to 37 s each on one H100.", "TASK single point with a search for lower states in our DFT code (260 atoms): 219 s on 32 vCPUs (AMD EPYC).", "HSE06 relaxation in our DFT code (520 atoms): 54 s on one H200."]}